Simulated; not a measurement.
{"series": "The ions of Mn(CO)X, in the gas", "what_changes": "the ligand X", "about": "These values are gathered from the members' own records, and the series may have further members that aren't given here. A pair of members is compared in the methods that have both. The methods disagree on it if two put it in opposite orders, each by more than any stated margin, and it's otherwise too close to tell if one is within that margin. Signs are counted likewise. A percentage is null where the mean size is within the margin. Agreement between methods doesn't show that they're right.", "quantities": [{"quantity": "the vertical ionisation energy, in eV", "methods_and_checks": ["Single points in PySCF, in a triple-zeta basis with diffuse functions (quadruple zeta for CCSD(T)), on ωB97X-D3(BJ) structures, with a shared spin–orbit shift and, unless the value is vertical, zero-point energy. A member may never have been made. The check that follows covers only the members that are marked as within it. On 24 measured vertical ionisation energies of transition metals' compounds (d⁰ and d¹⁰ halides and oxides, metallocenes and two carbonyls), ωB97M-V is off by a mean of 0.22 eV (2.3%), which passes the limit of 5% that was set beforehand, as do its trends."], "members": [{"member": "Mn(MeCp)(CO) (X = MeCp, methylcyclopentadienyl)", "note": "In the reference determinant of CCSD(T), Mn(MeCp)(CO) is a mixture of spins (⟨S²⟩ is 6.59, against 6.00 for a pure quintet), which makes CCSD(T) and B2GP-PLYP-D3(BJ) less sure.", "ωB97M-V": 6.46, "PBE0-D3(BJ)": 6.45, "r²SCAN-D4": 6.53, "B2GP-PLYP-D3(BJ)": 6.14, "CCSD(T)": 6.34}, {"member": "MnH(CO) (X = H)", "note": "In the reference determinant of CCSD(T), MnH(CO) is a mixture of spins (⟨S²⟩ is 6.69, against 6.00 for a pure quintet), which makes CCSD(T) and B2GP-PLYP-D3(BJ) less sure.", "ωB97M-V": 7.35, "PBE0-D3(BJ)": 7.46, "r²SCAN-D4": 7.63, "B2GP-PLYP-D3(BJ)": 6.98, "CCSD(T)": 7.05}, {"member": "MnMe(CO) (X = Me)", "note": "In the reference determinant of CCSD(T), MnMe(CO) is a mixture of spins (⟨S²⟩ is 6.70, against 6.00 for a pure quintet), which makes CCSD(T) and B2GP-PLYP-D3(BJ) less sure. MnMe(CO) keeps 1 imaginary mode, of up to 76i cm⁻¹, which pushing the atoms that way didn't remove.", "ωB97M-V": 7.08, "PBE0-D3(BJ)": 7.16, "r²SCAN-D4": 7.27, "B2GP-PLYP-D3(BJ)": 6.74, "CCSD(T)": 6.82}, {"member": "MnCl(CO) (X = Cl)", "note": "In the reference determinant of CCSD(T), MnCl(CO) is a mixture of spins (⟨S²⟩ is 6.62, against 6.00 for a pure quintet), which makes CCSD(T) and B2GP-PLYP-D3(BJ) less sure.", "ωB97M-V": 7.68, "PBE0-D3(BJ)": 7.76, "r²SCAN-D4": 7.84, "B2GP-PLYP-D3(BJ)": 7.35, "CCSD(T)": 7.44}, {"member": "MnBr(CO) (X = Br)", "note": "In the reference determinant of CCSD(T), MnBr(CO) is a mixture of spins (⟨S²⟩ is 6.61, against 6.00 for a pure quintet), which makes CCSD(T) and B2GP-PLYP-D3(BJ) less sure.", "ωB97M-V": 7.64, "PBE0-D3(BJ)": 7.69, "r²SCAN-D4": 7.75, "B2GP-PLYP-D3(BJ)": 7.3, "CCSD(T)": 7.39}, {"member": "MnI(CO) (X = I)", "note": "In the reference determinant of CCSD(T), MnI(CO) is a mixture of spins (⟨S²⟩ is 6.60, against 6.00 for a pure quintet), which makes CCSD(T) and B2GP-PLYP-D3(BJ) less sure.", "ωB97M-V": 7.56, "PBE0-D3(BJ)": 7.56, "r²SCAN-D4": 7.58, "B2GP-PLYP-D3(BJ)": 7.19, "CCSD(T)": 7.27}], "agreement": {"margin": 0.05, "all methods": {"on_each_member's_sign": {"agree": 6, "disagree": 0}, "on_each_pair's_order": {"agree": 13, "disagree": 0, "too_close_to_tell": 2}}, "PBE0-D3(BJ) against ωB97M-V": {"on_each_member's_sign": {"agree": 6, "disagree": 0}, "on_each_pair's_order": {"agree": 14, "disagree": 0, "too_close_to_tell": 1}, "mean_difference": 0.0517, "mean_absolute_difference_as_percent_of_the_mean_size": 0.8, "mean_absolute_difference_in_changes_between_members_as_percent_of_their_mean_size": 10.9}, "r²SCAN-D4 against ωB97M-V": {"on_each_member's_sign": {"agree": 6, "disagree": 0}, "on_each_pair's_order": {"agree": 13, "disagree": 0, "too_close_to_tell": 2}, "mean_difference": 0.138, "mean_absolute_difference_as_percent_of_the_mean_size": 1.9, "mean_absolute_difference_in_changes_between_members_as_percent_of_their_mean_size": 21.4}, "B2GP-PLYP-D3(BJ) against ωB97M-V": {"on_each_member's_sign": {"agree": 6, "disagree": 0}, "on_each_pair's_order": {"agree": 14, "disagree": 0, "too_close_to_tell": 1}, "mean_difference": -0.345, "mean_absolute_difference_as_percent_of_the_mean_size": 4.7, "mean_absolute_difference_in_changes_between_members_as_percent_of_their_mean_size": 4.6}, "CCSD(T) against ωB97M-V": {"on_each_member's_sign": {"agree": 6, "disagree": 0}, "on_each_pair's_order": {"agree": 14, "disagree": 0, "too_close_to_tell": 1}, "mean_difference": -0.243, "mean_absolute_difference_as_percent_of_the_mean_size": 3.3, "mean_absolute_difference_in_changes_between_members_as_percent_of_their_mean_size": 13.3}}}, {"quantity": "the adiabatic ionisation energy, in eV", "methods_and_checks": ["Single points in PySCF, in a triple-zeta basis with diffuse functions (quadruple zeta for CCSD(T)), on ωB97X-D3(BJ) structures, with a shared spin–orbit shift and, unless the value is vertical, zero-point energy. A member may never have been made. Each ion has the lowest form that any start reached. Other isomers weren't searched for, and may lie lower. The check that follows covers only the members that are marked as within it. On 23 measured adiabatic ionisation energies of transition metals' compounds (small oxides, carbonyls, Cp compounds and three monofluorides), ωB97M-V is off by a mean of 0.22 eV (2.9%), which passes the limit of 5% that was set beforehand, as do its trends."], "members": [{"member": "Mn(MeCp)(CO) (X = MeCp, methylcyclopentadienyl)", "note": "It's within the check. In the reference determinant of CCSD(T), Mn(MeCp)(CO) is a mixture of spins (⟨S²⟩ is 6.59, against 6.00 for a pure quintet), which makes CCSD(T) and B2GP-PLYP-D3(BJ) less sure.", "ωB97M-V": 6.01, "PBE0-D3(BJ)": 6.1, "r²SCAN-D4": 6.33, "B2GP-PLYP-D3(BJ)": 5.73, "CCSD(T)": 5.94}, {"member": "MnH(CO) (X = H)", "note": "In the reference determinant of CCSD(T), MnH(CO) is a mixture of spins (⟨S²⟩ is 6.69, against 6.00 for a pure quintet), which makes CCSD(T) and B2GP-PLYP-D3(BJ) less sure.", "ωB97M-V": 6.73, "PBE0-D3(BJ)": 6.89, "r²SCAN-D4": 7.15, "B2GP-PLYP-D3(BJ)": 6.4, "CCSD(T)": 6.52}, {"member": "MnMe(CO) (X = Me)", "note": "In the reference determinant of CCSD(T), MnMe(CO) is a mixture of spins (⟨S²⟩ is 6.70, against 6.00 for a pure quintet), which makes CCSD(T) and B2GP-PLYP-D3(BJ) less sure. MnMe(CO) keeps 1 imaginary mode, of up to 76i cm⁻¹, which pushing the atoms that way didn't remove.", "ωB97M-V": 6.48, "PBE0-D3(BJ)": 6.6, "r²SCAN-D4": 6.81, "B2GP-PLYP-D3(BJ)": 6.17, "CCSD(T)": 6.3}, {"member": "MnCl(CO) (X = Cl)", "note": "In the reference determinant of CCSD(T), MnCl(CO) is a mixture of spins (⟨S²⟩ is 6.62, against 6.00 for a pure quintet), which makes CCSD(T) and B2GP-PLYP-D3(BJ) less sure.", "ωB97M-V": 7.13, "PBE0-D3(BJ)": 7.28, "r²SCAN-D4": 7.49, "B2GP-PLYP-D3(BJ)": 6.83, "CCSD(T)": 6.96}, {"member": "MnBr(CO) (X = Br)", "note": "In the reference determinant of CCSD(T), MnBr(CO) is a mixture of spins (⟨S²⟩ is 6.61, against 6.00 for a pure quintet), which makes CCSD(T) and B2GP-PLYP-D3(BJ) less sure.", "ωB97M-V": 7.1, "PBE0-D3(BJ)": 7.23, "r²SCAN-D4": 7.43, "B2GP-PLYP-D3(BJ)": 6.79, "CCSD(T)": 6.92}, {"member": "MnI(CO) (X = I)", "note": "In the reference determinant of CCSD(T), MnI(CO) is a mixture of spins (⟨S²⟩ is 6.60, against 6.00 for a pure quintet), which makes CCSD(T) and B2GP-PLYP-D3(BJ) less sure.", "ωB97M-V": 7.05, "PBE0-D3(BJ)": 7.16, "r²SCAN-D4": 7.34, "B2GP-PLYP-D3(BJ)": 6.71, "CCSD(T)": 6.85}], "agreement": {"margin": 0.05, "all methods": {"on_each_member's_sign": {"agree": 6, "disagree": 0}, "on_each_pair's_order": {"agree": 13, "disagree": 0, "too_close_to_tell": 2}}, "PBE0-D3(BJ) against ωB97M-V": {"on_each_member's_sign": {"agree": 6, "disagree": 0}, "on_each_pair's_order": {"agree": 13, "disagree": 0, "too_close_to_tell": 2}, "mean_difference": 0.127, "mean_absolute_difference_as_percent_of_the_mean_size": 1.9, "mean_absolute_difference_in_changes_between_members_as_percent_of_their_mean_size": 6.2}, "r²SCAN-D4 against ωB97M-V": {"on_each_member's_sign": {"agree": 6, "disagree": 0}, "on_each_pair's_order": {"agree": 13, "disagree": 0, "too_close_to_tell": 2}, "mean_difference": 0.342, "mean_absolute_difference_as_percent_of_the_mean_size": 5.1, "mean_absolute_difference_in_changes_between_members_as_percent_of_their_mean_size": 9.9}, "B2GP-PLYP-D3(BJ) against ωB97M-V": {"on_each_member's_sign": {"agree": 6, "disagree": 0}, "on_each_pair's_order": {"agree": 13, "disagree": 0, "too_close_to_tell": 2}, "mean_difference": -0.312, "mean_absolute_difference_as_percent_of_the_mean_size": 4.6, "mean_absolute_difference_in_changes_between_members_as_percent_of_their_mean_size": 5.0}, "CCSD(T) against ωB97M-V": {"on_each_member's_sign": {"agree": 6, "disagree": 0}, "on_each_pair's_order": {"agree": 13, "disagree": 0, "too_close_to_tell": 2}, "mean_difference": -0.168, "mean_absolute_difference_as_percent_of_the_mean_size": 2.5, "mean_absolute_difference_in_changes_between_members_as_percent_of_their_mean_size": 10.2}}}, {"quantity": "the adiabatic electron affinity, in eV", "methods_and_checks": ["Single points in PySCF, in a triple-zeta basis with diffuse functions (quadruple zeta for CCSD(T)), on ωB97X-D3(BJ) structures, with a shared spin–orbit shift and, unless the value is vertical, zero-point energy. A member may never have been made. Each ion has the lowest form that any start reached. Other isomers weren't searched for, and may lie lower. The check that follows covers only the members that are marked as within it. On 36 measured adiabatic electron affinities of transition metals' compounds (mostly oxides and carbonyls, with only two halides), ωB97M-V is off by a mean of 0.20 eV (9.8%), which passes the limit of 12% that was set beforehand, as do its trends."], "members": [{"member": "Mn(MeCp)(CO) (X = MeCp, methylcyclopentadienyl)", "note": "In the reference determinant of CCSD(T), Mn(MeCp)(CO) is a mixture of spins (⟨S²⟩ is 6.59, against 6.00 for a pure quintet), which makes CCSD(T) and B2GP-PLYP-D3(BJ) less sure. In ωB97M-V, Mn(MeCp)(CO)⁻ is a mixture of spins (⟨S²⟩ is 4.38, against 3.75 for a pure quartet), and no energy is corrected for that.", "ωB97M-V": 0.49, "PBE0-D3(BJ)": 0.59, "r²SCAN-D4": 0.86, "B2GP-PLYP-D3(BJ)": 0.47, "CCSD(T)": 0.67}, {"member": "MnH(CO) (X = H)", "note": "In r²SCAN-D4 the vertical affinity is above the adiabatic one, by up to 0.12 eV in electronic energy, which a method's own lowest structures and states couldn't give. These are single points on ωB97X-D3(BJ)'s, so at least one of the two values is poor there. In the reference determinant of CCSD(T), MnH(CO) is a mixture of spins (⟨S²⟩ is 6.69, against 6.00 for a pure quintet), which makes CCSD(T) and B2GP-PLYP-D3(BJ) less sure. Its own record has more doubts.", "ωB97M-V": 0.76, "PBE0-D3(BJ)": 0.59, "r²SCAN-D4": 0.65, "B2GP-PLYP-D3(BJ)": 0.56, "CCSD(T)": 0.7}, {"member": "MnMe(CO) (X = Me)", "note": "In the reference determinant of CCSD(T), MnMe(CO) is a mixture of spins (⟨S²⟩ is 6.70, against 6.00 for a pure quintet), which makes CCSD(T) and B2GP-PLYP-D3(BJ) less sure. MnMe(CO) keeps 1 imaginary mode, of up to 76i cm⁻¹, which pushing the atoms that way didn't remove. Its own record has more doubts.", "ωB97M-V": 0.78, "PBE0-D3(BJ)": 0.6, "r²SCAN-D4": 0.66, "B2GP-PLYP-D3(BJ)": 0.58, "CCSD(T)": 0.74}, {"member": "MnCl(CO) (X = Cl)", "note": "In ωB97M-V the relaxed MnCl(CO)⁻ is 0.11 eV higher than at the neutral's structure, so it isn't that method's lowest form. In the reference determinant of CCSD(T), MnCl(CO) is a mixture of spins (⟨S²⟩ is 6.62, against 6.00 for a pure quintet), which makes CCSD(T) and B2GP-PLYP-D3(BJ) less sure. Its own record has more doubts.", "ωB97M-V": 1.09, "PBE0-D3(BJ)": 1.22, "r²SCAN-D4": 1.46, "B2GP-PLYP-D3(BJ)": 1.05, "CCSD(T)": 1.24}, {"member": "MnBr(CO) (X = Br)", "note": "In ωB97M-V the relaxed MnBr(CO)⁻ is 0.08 eV higher than at the neutral's structure, so it isn't that method's lowest form. In the reference determinant of CCSD(T), MnBr(CO) is a mixture of spins (⟨S²⟩ is 6.61, against 6.00 for a pure quintet), which makes CCSD(T) and B2GP-PLYP-D3(BJ) less sure. Its own record has more doubts.", "ωB97M-V": 1.15, "PBE0-D3(BJ)": 1.28, "r²SCAN-D4": 1.53, "B2GP-PLYP-D3(BJ)": 1.11, "CCSD(T)": 1.31}, {"member": "MnI(CO) (X = I)", "note": "In the reference determinant of CCSD(T), MnI(CO) is a mixture of spins (⟨S²⟩ is 6.60, against 6.00 for a pure quintet), which makes CCSD(T) and B2GP-PLYP-D3(BJ) less sure. In ωB97M-V, MnI(CO)⁻ is a mixture of spins (⟨S²⟩ is 4.53, against 3.75 for a pure quartet), and no energy is corrected for that.", "ωB97M-V": 1.24, "PBE0-D3(BJ)": 1.37, "r²SCAN-D4": 1.62, "B2GP-PLYP-D3(BJ)": 1.19, "CCSD(T)": 1.4}], "agreement": {"margin": 0.05, "all methods": {"on_each_member's_sign": {"agree": 6, "disagree": 0}, "on_each_pair's_order": {"agree": 12, "disagree": 2, "too_close_to_tell": 1}}, "PBE0-D3(BJ) against ωB97M-V": {"on_each_member's_sign": {"agree": 6, "disagree": 0}, "on_each_pair's_order": {"agree": 12, "disagree": 0, "too_close_to_tell": 3}, "mean_difference": 0.0233, "mean_absolute_difference_as_percent_of_the_mean_size": 15.2, "mean_absolute_difference_in_changes_between_members_as_percent_of_their_mean_size": 47.4}, "r²SCAN-D4 against ωB97M-V": {"on_each_member's_sign": {"agree": 6, "disagree": 0}, "on_each_pair's_order": {"agree": 12, "disagree": 2, "too_close_to_tell": 1}, "mean_difference": 0.212, "mean_absolute_difference_as_percent_of_the_mean_size": 31.4, "mean_absolute_difference_in_changes_between_members_as_percent_of_their_mean_size": 75.9}, "B2GP-PLYP-D3(BJ) against ωB97M-V": {"on_each_member's_sign": {"agree": 6, "disagree": 0}, "on_each_pair's_order": {"agree": 14, "disagree": 0, "too_close_to_tell": 1}, "mean_difference": -0.0917, "mean_absolute_difference_as_percent_of_the_mean_size": 10.0, "mean_absolute_difference_in_changes_between_members_as_percent_of_their_mean_size": 26.6}, "CCSD(T) against ωB97M-V": {"on_each_member's_sign": {"agree": 6, "disagree": 0}, "on_each_pair's_order": {"agree": 13, "disagree": 0, "too_close_to_tell": 2}, "mean_difference": 0.0917, "mean_absolute_difference_as_percent_of_the_mean_size": 13.6, "mean_absolute_difference_in_changes_between_members_as_percent_of_their_mean_size": 34.6}}}, {"quantity": "the peak of the total cross section for ionisation by electrons, in Å²", "methods_and_checks": ["The binary-encounter-Bethe (BEB) model, on PySCF's Hartree–Fock orbitals with its threshold moved to DFT's ionisation energy, or on G₀W₀'s levels from ωB97X-D3(BJ). Both have core potentials beyond Ne. On 1 measured peak cross section of a transition metal's compound, BEB on Hartree–Fock's levels is off by 0.30 Å² (2.0%), but that is too few to judge."], "members": [{"member": "Mn(MeCp)(CO) (X = MeCp, methylcyclopentadienyl)", "note": "In the reference determinant of CCSD(T), Mn(MeCp)(CO) is a mixture of spins (⟨S²⟩ is 6.59, against 6.00 for a pure quintet), which makes CCSD(T) and B2GP-PLYP-D3(BJ) less sure.", "BEB on Hartree–Fock's levels": 18.7, "BEB on G₀W₀'s levels": 22.0}, {"member": "MnH(CO) (X = H)", "note": "In the reference determinant of CCSD(T), MnH(CO) is a mixture of spins (⟨S²⟩ is 6.69, against 6.00 for a pure quintet), which makes CCSD(T) and B2GP-PLYP-D3(BJ) less sure.", "BEB on Hartree–Fock's levels": 6.58, "BEB on G₀W₀'s levels": 7.67}, {"member": "MnMe(CO) (X = Me)", "note": "In the reference determinant of CCSD(T), MnMe(CO) is a mixture of spins (⟨S²⟩ is 6.70, against 6.00 for a pure quintet), which makes CCSD(T) and B2GP-PLYP-D3(BJ) less sure. MnMe(CO) keeps 1 imaginary mode, of up to 76i cm⁻¹, which pushing the atoms that way didn't remove.", "BEB on Hartree–Fock's levels": 9.17, "BEB on G₀W₀'s levels": 10.7}, {"member": "MnCl(CO) (X = Cl)", "note": "In the reference determinant of CCSD(T), MnCl(CO) is a mixture of spins (⟨S²⟩ is 6.62, against 6.00 for a pure quintet), which makes CCSD(T) and B2GP-PLYP-D3(BJ) less sure.", "BEB on Hartree–Fock's levels": 8.9, "BEB on G₀W₀'s levels": 10.3}, {"member": "MnBr(CO) (X = Br)", "note": "In the reference determinant of CCSD(T), MnBr(CO) is a mixture of spins (⟨S²⟩ is 6.61, against 6.00 for a pure quintet), which makes CCSD(T) and B2GP-PLYP-D3(BJ) less sure.", "BEB on Hartree–Fock's levels": 9.72, "BEB on G₀W₀'s levels": 11.1}, {"member": "MnI(CO) (X = I)", "note": "In the reference determinant of CCSD(T), MnI(CO) is a mixture of spins (⟨S²⟩ is 6.60, against 6.00 for a pure quintet), which makes CCSD(T) and B2GP-PLYP-D3(BJ) less sure.", "BEB on Hartree–Fock's levels": 10.9, "BEB on G₀W₀'s levels": 12.3}], "agreement": {"BEB on G₀W₀'s levels against BEB on Hartree–Fock's levels": {"on_each_member's_sign": {"agree": 6, "disagree": 0}, "on_each_pair's_order": {"agree": 15, "disagree": 0}, "mean_difference": 1.68, "mean_absolute_difference_as_percent_of_the_mean_size": 15.8, "mean_absolute_difference_in_changes_between_members_as_percent_of_their_mean_size": 17.1}}}, {"quantity": "the mean static electronic polarisability, in Å³", "methods_and_checks": ["ωB97M-V without its VV10 term, in PySCF, with all electrons in x2c-TZVPPall and diffuse functions. The polarisability is the electronic part alone, from the dipole in small static fields. The check that follows covers only the members that are marked as within it. On 16 measured polarisabilities (of hydrides, halides, three metallocenes and OsO4), ωB97M-V is off by a mean of 0.31 Å³ (3.6%), which passes the limit of 6% that was set beforehand, as do its trends."], "members": [{"member": "Mn(MeCp)(CO) (X = MeCp, methylcyclopentadienyl)", "note": "In the reference determinant of CCSD(T), Mn(MeCp)(CO) is a mixture of spins (⟨S²⟩ is 6.59, against 6.00 for a pure quintet), which makes CCSD(T) and B2GP-PLYP-D3(BJ) less sure.", "ωB97M-V": 18.0}, {"member": "MnH(CO) (X = H)", "note": "It has no value, since the dipole didn't change linearly with the field. In the reference determinant of CCSD(T), MnH(CO) is a mixture of spins (⟨S²⟩ is 6.69, against 6.00 for a pure quintet), which makes CCSD(T) and B2GP-PLYP-D3(BJ) less sure."}, {"member": "MnMe(CO) (X = Me)", "note": "It has no value, since the dipole didn't change linearly with the field. In the reference determinant of CCSD(T), MnMe(CO) is a mixture of spins (⟨S²⟩ is 6.70, against 6.00 for a pure quintet), which makes CCSD(T) and B2GP-PLYP-D3(BJ) less sure. MnMe(CO) keeps 1 imaginary mode, of up to 76i cm⁻¹, which pushing the atoms that way didn't remove."}, {"member": "MnCl(CO) (X = Cl)", "note": "It has no value, since the dipole didn't change linearly with the field. In the reference determinant of CCSD(T), MnCl(CO) is a mixture of spins (⟨S²⟩ is 6.62, against 6.00 for a pure quintet), which makes CCSD(T) and B2GP-PLYP-D3(BJ) less sure."}, {"member": "MnBr(CO) (X = Br)", "note": "It has no value, since the dipole didn't change linearly with the field. In the reference determinant of CCSD(T), MnBr(CO) is a mixture of spins (⟨S²⟩ is 6.61, against 6.00 for a pure quintet), which makes CCSD(T) and B2GP-PLYP-D3(BJ) less sure."}, {"member": "MnI(CO) (X = I)", "note": "In the reference determinant of CCSD(T), MnI(CO) is a mixture of spins (⟨S²⟩ is 6.60, against 6.00 for a pure quintet), which makes CCSD(T) and B2GP-PLYP-D3(BJ) less sure.", "ωB97M-V": 15.0}]}]}